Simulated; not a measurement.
{"formula": "Cu2ZnGeS4", "space_group": "I-42m", "property": "point defect", "of": {"defect": "N on S's site"}, "method": {"name": "HSE06 supercell at one k-point, with the atoms held where r²SCAN left them after a search in PBEsol, and corrected for its size", "program": "VASP 6.6.1, with our DFT code for the band gap and the permittivities, our DFT code for the step to the valence-band top, and pydefect 0.10.1 for the correction", "known_error": "Only two deep acceptors' levels were checked, which were 0.06 and 0.13 eV deeper than measured. Any check of this hybrid's levels against measurement, here or in the notes, used r²SCAN's step from the supercell's highest filled level to the valence-band top. None was repeated with the hybrid's own step, which is used here. That step is calculated in our DFT code, and is taken to be the same in VASP."}, "notes": ["Charges from +1 to −1 were calculated, in a supercell of 48 atoms whose images lie 9.9 Å apart. There, at one mean-value k-point, away from Γ, VASP relaxed six defect structures with PBEsol, and then, with r²SCAN, the best at each charge that the defect held. A relaxation stops, often at its first step in the second functional, once it is predicted to gain under 4 meV more in the first or 8 meV in the second, and that gain is counted. One that runs out of steps may have up to 50 meV left. The size correction (after Kumagai and Oba) uses a static permittivity of 10.0 to 10.7 by axis.", "Only the nearest neighbours are listed, so longer bonds may be left out.", "The remaining notes are on the crystal's structure and ground state.", "r²SCAN puts Cu's and Ag's filled d levels too high, so such a compound's gap is typically 0.6 to 1.1 eV too narrow, and can close."], "caution": "Some of these results are doubtful; see the notes after them.", "values": {"host_band_gap_eV": 1.64, "stable_charges": [0, -1], "transition_levels": [{"charges": "0/-1", "above_valence_band_eV": 0.5, "below_conduction_band_eV": 1.14}]}, "structure": {"cell": {"a": 5.28, "c": 10.626}, "sites": [["Cu", "4d", 0, 0.5, 0.25], ["Zn", "2a", 0, 0, 0], ["Ge", "2b", 0, 0, 0.5], ["S", "8i", 0.2422, 0.2422, 0.373]], "relaxed_in": "r²SCAN", "starting_structure": "a calculated one from the Materials Project"}, "ground_state": {"method": "r²SCAN", "program": "our DFT code", "energy_above_hull_meV_per_atom": 0, "magnetic_order": "none"}, "notes_on_the_results": {"notes": ["VASP then ran HSE06 on three of the defect's structures and on the perfect cell, with the atoms held. Those are the states that were stable in r²SCAN or might become so, and the hybrid hasn't tested any other charge. The valence-band top is the perfect cell's highest level, moved by HSE06's own step from its k-point to the true top, and the gap of 1.6 eV is HSE06's by our DFT code. The step from the perfect cell's highest filled level to the valence-band top is 0.36 eV, by two HSE06 runs in our DFT code on r²SCAN's structures: the perfect supercell at its one k-point, and the crystal's own cell on a k-mesh. Having only one k-point shifts that level, usually downwards through the exact exchange, and counting the step from it cancels that error.", "As the Fermi level rises through the gap, the defect's charge goes from 0 to −1. (0/−1) lies 0.50 eV above the valence-band top and 1.14 eV below the conduction-band bottom. No positive state was found to be stable in the gap.", "Counting from the valence-band top, the study from r²SCAN's energies, in the same gap, has (0/−1) at 0.76 eV.", "At a charge of −1, it has 1 Ge at 1.83 Å, 2 Cu at 1.99 Å and 1 Zn at 1.98 Å, where S had 1 Ge at 2.26 Å, 2 Cu at 2.28 Å and 1 Zn at 2.35 Å. At a charge of 0, with one unpaired electron and 77% of the atoms' spin on two Cu and one N, it has 1 Ge at 1.86 Å, 2 Cu at 1.94 Å and 1 Zn at 2.01 Å, where S had 1 Ge at 2.26 Å, 2 Cu at 2.28 Å and 1 Zn at 2.35 Å.", "Another form of this crystal is 5 meV per atom lower, so this one may be unstable to a distortion that this supercell can't hold."]}, "run_times": {"this_property": ["Our DFT code, r²SCAN single point (8 atoms, 75 k-points): 4 s on 4 vCPUs (AMD EPYC).", "Our DFT code, HSE06 single point with band energies (8 atoms, 5×5×5 k-mesh, bands at 1 k-point): 28 s on 16 vCPUs (AMD EPYC).", "Our DFT code, r²SCAN single point with band energies (8 atoms, 147 k-points, bands at 4 k-points): 6 s on 4 vCPUs (AMD EPYC).", "Our DFT code, r²SCAN DFPT Γ-point phonons, permittivity and Born charges with their ground state (8 atoms, 245 k-points, 2,400-point non-uniform k-mesh for the field's response in a reduced basis): 9.8 min on 16 vCPUs (AMD EPYC).", "pydefect, finite-size charge corrections, 11 runs: 2 to 4 s each on 4 vCPUs, summing to 32 s.", "Our DFT code, HSE06 single point of the perfect supercell for the step to the valence-band top (48 atoms, 1 k-point): 23 s on 16 vCPUs (Intel Xeon).", "Our DFT code, HSE06 single point with band edges for the step to the valence-band top (8 atoms, 180 k-points): 59 s on 16 vCPUs (Intel Xeon).", "Its runs, timed or not, include those on the perfect crystal, and the semilocal search for the defect's structures."]}}